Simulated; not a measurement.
{"formula": "CoNbTe2", "space_group": "Cmce", "property": "Bader charges", "method": {"name": "r²SCAN+rVV10, with Bader's analysis of the density", "program": "our DFT code", "known_error": "In our tests on over 100 crystals, our DFT code's and VASP's mean charges of an element differed by 0.01 e in the median, and by about 0.3 e at most, in perchlorates, where our DFT code's match a calculation with all the electrons."}, "notes": ["A Bader charge is not an oxidation state: in a salt it's usually smaller, and in an alloy it also counts how the atoms share the space.", "Our own script averages the atoms' charges, and gives any maximum of the density on a bond between two like atoms of a non-metal or metalloid to those atoms.", "Electrons between the atoms, as in an electride, count as an atom's unless the density has a maximum there.", "The values leave out spin–orbit coupling.", "The remaining notes are on the crystal's structure and ground state.", "A measured crystal that otherwise matches it is reported with a distortion to a lower symmetry, which the calculated one lacks.", "r²SCAN+rVV10 can give a metal moments that are too large, or that the real one lacks, and can choose the wrong order."], "values": {"mean_charges_e": {"Co": -0.19, "Nb": 1.12, "Te": -0.46}, "mean_basin_volumes_Å3": {"Co": 12.4, "Nb": 14.7, "Te": 31.9}}, "structure": {"cell": {"a": 7.863, "b": 14.681, "c": 6.292}, "sites": [["Co", "8f", 0, 0.0576, 0.1473], ["Nb", "8d", 0.2916, 0, 0], ["Te", "8e", 0.25, 0.1598, 0.25], ["Te", "8f", 0, 0.1106, 0.7544]], "relaxed_in": "r²SCAN+rVV10", "starting_structure": "a calculated one from the Materials Project"}, "ground_state": {"method": "r²SCAN+rVV10", "program": "our DFT code", "energy_above_hull_meV_per_atom": 78, "magnetic_order": "antiferromagnetic"}, "notes_on_the_results": {"notes": ["The remaining notes are on the crystal's structure and ground state.", "The crystal lies 78 meV per atom above another structure of this formula, one built by analogy with a form of CoTaTe₂, in space group P3m1."]}, "run_times": {"this_property": ["Our DFT code, r²SCAN+rVV10 single point with Bader charges (16 atoms, 280 k-points, spin-polarised): 2.2 min on 16 vCPUs (AMD EPYC)."]}}